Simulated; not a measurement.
{"formula": "PbBiInCl6", "space_group": "P-31c", "property": "band gap", "method": {"name": "HSE06, without phonons or spin–orbit coupling, but for the values that name the coupling", "program": "dft", "known_error": "In our tests on ten halides of Tl or Pb, HSE06 without spin–orbit coupling missed the measured gap by 0.3 eV on average, either way."}, "notes": ["The change that spin–orbit coupling makes to the gap is from HSE06 made self-consistent with it.", "In our tests on five halides of Tl or Pb, HSE06's gap with the coupling was 0.4 to 1.0 eV narrower than the measured one."], "structure": {"cell": {"a": 7.306, "c": 12.805}, "sites": [["Pb", "2c", "1/3", "2/3", 0.25], ["Bi", "2d", "2/3", "1/3", 0.25], ["In", "2b", 0, 0, 0], ["Cl", "12i", 0.0181, 0.3731, 0.6275]], "relaxed_in": "r²SCAN+rVV10", "starting_structure": "a calculated one from the Alexandria database"}, "values": {"band_gap_eV": 2.89, "gap_type": "direct", "valence_top_at": "Γ", "conduction_bottom_at": "Γ", "least_direct_gap_eV": 2.89, "band_gap_with_spin_orbit_eV": 2.07, "least_direct_gap_with_spin_orbit_eV": 2.07}, "ground_state": {"method": "r²SCAN+rVV10", "program": "dft", "energy_above_hull_meV_per_atom": 110, "band_gap_eV": 2.42, "band_gap_with_spin_orbit_eV": 1.64, "magnetic_order": "none"}, "run_times": {"this_property": ["HSE06 single point with band energies (18 atoms, 32 k-points, bands at 3 k-points): 56 s on 32 vCPUs (Intel Xeon).", "HSE06 single point (18 atoms, 12 k-points): 15 s on 16 vCPUs (Intel Xeon).", "HSE06+SOC single point (18 atoms, 12 k-points): 2.5 min on 16 vCPUs (Intel Xeon).", "Together these used 74 vCPU-minutes."]}}